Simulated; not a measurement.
{"formula": "Ba2Ge2Si", "space_group": "C2/m", "property": "orbital make-up of the electronic states", "method": {"name": "r²SCAN, with Löwdin's projections of the states", "program": "our DFT code", "known_error": "In our tests on 61 crystals, our DFT code and VASP agreed within 0.05 eV on a centre and 1 point on a share nine times in ten, but another choice of orbitals often changes a share by 10 to 60% of itself, and typically moves a centre by 0.1 eV, or by 0.3 for an early metal's d and 0.7 for a metal's p."}, "notes": ["Our DFT code projects the states on free atoms' orbitals, made orthogonal by Löwdin's method, and our own script averages over energy, so counts and shares are approximate.", "A shell's centre is the mean energy of the middle 80% of its filled states, over all its element's atoms, and its marks are the means around their 10% and 90% points. Its count includes its share of the bonds, so a formally empty shell has one too.", "Energies are from the Fermi level, and states are counted down to −17 eV. A shell may have gaps between its marks, so its centre is a mean and needn't be a level. Weight in a distant band can pull a mark far out, and the centre too.", "Densities of states are of both spins, and are converged to about 5%, except beside narrow peaks and in dips. Those at the Fermi level are averaged over about 0.1 eV, so beside a steep edge they take in its tail.", "The rest of the states lies in shells that aren't named, such as most elements' outer s, or in no orbital, as between the atoms. Most metals' empty p shells aren't projected on, so their neighbours' counts and shares take in part of that weight.", "The empty d shell of Ba is projected on for the shares, and not for the counts.", "The d shell of Ba is wide enough to take in part of the neighbours' states, so its weight at the Fermi level can be too high.", "These states are calculated without spin–orbit coupling, which would split Ba 5p."], "structure": {"cell": {"a": 12.228, "b": 4.567, "c": 11.311, "beta": 108.28}, "sites": [["Ba", "4i", 0.0916, 0, 0.4072], ["Ba", "4i", 0.2969, 0, 0.8587], ["Ge", "4i", 0.0324, 0, 0.9039], ["Ge", "4i", 0.3681, 0, 0.3547], ["Si", "4i", 0.4286, 0, 0.1769]], "relaxed_in": "r²SCAN", "starting_structure": "a calculated one from the Alexandria database"}, "values": {"filled_shells": {"Ba 5p": {"electrons_per_atom": 6.0, "centre_eV": -13.79, "lower_mark_eV": -14.3, "upper_mark_eV": -13.1}, "Ge 4s": {"electrons_per_atom": 1.6, "centre_eV": -8.2, "lower_mark_eV": -10.5, "upper_mark_eV": -3.8}, "Ge 4p": {"electrons_per_atom": 3.4, "centre_eV": -2.21, "lower_mark_eV": -6.9, "upper_mark_eV": -0.5}, "Si 3p": {"electrons_per_atom": 3.1, "centre_eV": -3.16, "lower_mark_eV": -8.7, "upper_mark_eV": -0.9}}, "states_at_the_fermi_level_per_eV_per_atom": 0.33, "mean_states_per_eV_per_atom_in_ranges_from_the_fermi_level": {"−1.5 to 0 eV": 0.54, "−0.3 to 0 eV": 0.35, "0 to 0.3 eV": 0.39, "0 to 1.5 eV": 0.49}, "shares_at_the_fermi_level_percent": {"Ge 4p": 40, "Ba 5d": 35, "Si 3p": 12, "Ge 4s": 3, "the rest": 9}, "states_at_the_fermi_level_per_eV_per_atom_of_its_element": {"Ba 5d": 0.29, "Ge 4s": 0.025, "Ge 4p": 0.33, "Si 3p": 0.21}}, "ground_state": {"method": "r²SCAN", "program": "our DFT code", "energy_above_hull_meV_per_atom": 66, "magnetic_order": "none"}, "notes_on_the_results": {"notes": ["Within 1.5 eV of the Fermi level the density of states, per eV and atom and averaged over about 0.1 eV, is highest (0.76) at −0.85 eV. It stays above half of that from −2.98 to −0.23 eV, which reaches beyond those 1.5 eV. Within 1.5 eV of the Fermi level it is lowest (0.33) at the Fermi level."]}, "run_times": {"this_property": ["Our DFT code, r²SCAN single point with density of states, 2 runs (10 atoms, 9×9×9 k-mesh, 16×16×16 k-mesh for the density of states): 2.0 to 2.1 min each on 16 vCPUs (AMD EPYC).", "Of these, the runs added for the analysis of the shells (methods run: r²SCAN) used 32 vCPU-minutes.", "Of these, the runs added for the analysis of the Fermi level (methods run: r²SCAN) used 34 vCPU-minutes.", "A calculation may also rest on runs that weren't added for it."]}}